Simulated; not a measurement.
{"formula": "Mg2Cu2AgZn5", "space_group": "P4/mbm", "property": "Bader charges", "method": {"name": "r²SCAN, with Bader's analysis of the density", "program": "our DFT code", "known_error": "In our tests on over 100 crystals, our DFT code's and VASP's mean charges of an element differed by 0.01 e in the median, and by about 0.3 e at most, in perchlorates, where our DFT code's match a calculation with all the electrons."}, "notes": ["A Bader charge is not an oxidation state: in a salt it's usually smaller, and in an alloy it also counts how the atoms share the space.", "Our own script averages the atoms' charges, and gives any maximum of the density on a bond between two like atoms of a non-metal or metalloid to those atoms.", "Electrons between the atoms, as in an electride, count as an atom's unless the density has a maximum there."], "structure": {"cell": {"a": 8.707, "c": 4.009}, "sites": [["Mg", "4g", 0.1807, 0.6807, 0], ["Cu", "4g", 0.388, 0.888, 0], ["Ag", "2a", 0, 0, 0], ["Zn", "2c", 0, 0.5, 0.5], ["Zn", "8j", 0.071, 0.2081, 0.5]], "relaxed_in": "r²SCAN", "starting_structure": "a calculated one from the Alexandria database"}, "values": {"mean_charges_e": {"Mg": 1.58, "Cu": -0.85, "Ag": -0.41, "Zn": -0.21}, "mean_basin_volumes_Å3": {"Mg": 6.2, "Cu": 17.4, "Ag": 20.6, "Zn": 16.9}}, "ground_state": {"method": "r²SCAN", "program": "our DFT code", "energy_above_hull_meV_per_atom": 76, "magnetic_order": "none"}, "run_times": {"this_property": ["Our DFT code, r²SCAN single point with Bader charges (20 atoms, 300 k-points): 32 s on 16 vCPUs (Intel Xeon)."]}}